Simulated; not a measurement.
{"molecule": "CF2=C=CF2", "what": "The cross section and rate for the ionisation of tetrafluoroallene by electrons, with its polarisability, in the gas", "formula": "C3F4", "smiles": "FC(F)=C=C(F)F", "about": "Each species is calculated as one molecule in vacuum, in its lowest form found. Molecules are chosen to fill series, and some have never been made.", "series": ["The ions of unsaturated perfluorocarbons, in the gas"], "method": {"structure": "The lowest form found of the neutral, a singlet, from starts that the learned potential OrbMol-v2 proposed. It was relaxed in ωB97X-D3(BJ), in PySCF.", "cross_section": "The binary-encounter-Bethe (BEB) model of Kim and Rudd (Phys. Rev. A 50, 3954), a formula with no fitted constant, on the binding and kinetic energies of Hartree–Fock orbitals from PySCF 2.15.1. Those are in def2-TZVP. The level with the largest share (99%) of the orbital that ωB97X-D3(BJ)'s ion lacks is moved to ωB97M-V's vertical ionisation energy, as is any that lies above that, and the others keep Hartree–Fock's energies, which are often too deep. The rates depend strongly on those levels, so they're rougher than the peak. It's the total over all the ions that a collision gives, but leaves out excitation followed by autoionisation. Orbitals of like energies are listed together.", "on_G₀W₀'s_levels": "The same sum, on ωB97X-D3(BJ)'s orbitals in that basis, with their binding energies from PySCF's G₀W₀ (density-fitted, by analytic continuation), and with no level moved. Each estimates a band of the photoelectron spectrum, without spin–orbit coupling, though beyond about 20 eV a real band often breaks up into satellites. Levels that DFT puts deeper than 40 eV only keep DFT's energies, and are marked so. A level's make-up is Löwdin's, in the free atoms' orbitals.", "dipole_and_polarisability": "ωB97M-V without its VV10 term, in PySCF, with all electrons in x2c-TZVPPall and diffuse functions. The polarisability is the electronic part alone, from the dipole in small static fields."}, "checks_against_measurements": ["On 13 measured peak cross sections of main-group molecules (etchants, CO2 and halides of Si, Ga, Ge and Sn), BEB on Hartree–Fock's levels is off by a mean of 1.54 Å² (20.6%), and it misses the limits that were set beforehand (20% in values, 50% in their differences, and 85% of those with the right sign). Its mean signed error is -9.8%, and its largest is 3.71 Å². Its differences between related molecules are 38% off, and 10 of the 11 that are clearly not zero have the right sign. On those 13, BEB on G₀W₀'s levels is off by 22.7%, and misses the limits too. On 7 more (alcohols, oxides of nitrogen and C2H2), which are too few to judge, the two are off by 12.5% and 20.6%, or 16.1% and 19.5% with a rough value for SiMe4.", "The rates, and the cross sections away from the peak, aren't checked.", "On 240 measured photoelectron bands up to 20 eV, of 50 small closed-shell molecules with no metal (matched in order), G₀W₀ is off by a mean of 0.24 eV (1.6%) and at most 1.0 eV, which passes the limit of 3% that was set beforehand. On 58 measured first bands of closed shells, many with heavy atoms, G₀W₀ is off by a mean of 0.15 eV (1.3%) and at most 0.5 eV, which passes the limit of 3% that was set beforehand. Radicals' aren't checked.", "On 16 measured polarisabilities (of hydrides, halides, three metallocenes and OsO4), ωB97M-V is off by a mean of 0.31 Å³ (3.6%), which passes the limit of 6% that was set beforehand, as do its trends. Its mean signed error is -2.2%, and its largest is 0.93 Å³. Its differences between related molecules are 11% off, and 23 of the 23 that are clearly not zero have the right sign."], "vertical_ionisation_energy_eV": {"ωB97M-V": 10.92, "PBE0-D3(BJ)": 10.86, "r²SCAN-D4": 10.64, "B2GP-PLYP-D3(BJ)": 11.05, "CCSD(T)": 11.24}, "Hartree–Fock_orbitals_[binding_eV,kinetic_eV,electrons]": [[11.7, 44.8, 4, "moved to the ionisation energy"], [18.7, 93.0, 4], [18.8, 81.9, 2], [19.3, 88.5, 4], [19.8, 85.5, 2], [21.4, 73.2, 4], [22.4, 77.2, 4], [23.4, 67.7, 2], [24.4, 75.8, 2], [27.5, 68.2, 2], [30.7, 55.5, 2], [45.2, 105.7, 4], [47.0, 95.6, 4], [310.3, 436.0, 6], [717.5, 1013.4, 8]], "BEB_cross_section_Å²": {"12 eV": 0.188, "15 eV": 0.719, "20 eV": 1.51, "30 eV": 3.75, "50 eV": 6.53, "70 eV": 7.71, "100 eV": 8.24, "200 eV": 7.49, "500 eV": 4.92, "1000 eV": 3.13}, "its_peak": {"eV": 109, "Å²": 8.26}, "BEB_rate_coefficient_for_Maxwellian_electrons_m³_per_s": {"kT = 2 eV": {"value": 1e-16, "with_the_methods'_highest_and_lowest_ionisation_energies": [8.5e-17, 1.2e-16]}, "kT = 3 eV": {"value": 9e-16, "with_the_methods'_highest_and_lowest_ionisation_energies": [7.8e-16, 1e-15]}, "kT = 5 eV": {"value": 6.3e-15, "with_the_methods'_highest_and_lowest_ionisation_energies": [5.8e-15, 6.8e-15]}, "kT = 10 eV": {"value": 3.9e-14, "with_the_methods'_highest_and_lowest_ionisation_energies": [3.7e-14, 4e-14]}}, "on_G₀W₀'s_levels": {"G₀W₀_levels_[binding_eV,kinetic_eV,electrons,make-up]": [[11.2, 52.0, 4, "70% C 2p, 25% F 2p"], [16.2, 93.5, 4, "98% F 2p"], [16.6, 88.0, 6, "95% F 2p"], [17.2, 86.1, 2, "94% F 2p"], [18.8, 68.4, 4, "72% F 2p, 27% C 2p"], [20.3, 79.0, 4, "74% F 2p"], [20.9, 67.7, 2, "53% F 2p, 39% C 2p"], [21.9, 78.4, 2, "65% F 2p"], [24.3, 70.5, 2, "31% C 2p, 29% F 2p"], [26.4, 57.0, 2, "58% C 2s, 25% C 2p"], [38.8, 106.3, 4, "81% F 2s"], [40.5, 94.6, 4, "72% F 2s"], [283.7, 435.5, 6, "99% C 1s", "DFT's"], [675.5, 1012.8, 8, "100% F 1s", "DFT's"]], "BEB_cross_section_Å²": {"12 eV": 0.119, "15 eV": 0.577, "20 eV": 1.69, "30 eV": 4.48, "50 eV": 7.62, "70 eV": 8.92, "100 eV": 9.45, "200 eV": 8.52, "500 eV": 5.56, "1000 eV": 3.53}, "its_peak": {"eV": 106, "Å²": 9.47}, "BEB_rate_coefficient_for_Maxwellian_electrons_m³_per_s": {"kT = 2 eV": 8.6e-17, "kT = 3 eV": 8.4e-16, "kT = 5 eV": 6.7e-15, "kT = 10 eV": 4.4e-14}, "agreement": "Its first level, at 11.19 eV, is 2% above ωB97M-V's vertical ionisation energy. Its peak is 15% above that on Hartree–Fock's levels, and its rate at kT = 3 eV is 7% below theirs."}, "in_ωB97M-V": {"dipole_moment_D": 0.0, "mean_polarisability_Å³": 6.42}, "atoms_in_ωB97X-D3(BJ)_Å": "F 0.000 0.000 0.000; C -0.589 -0.907 -0.753; F 0.327 -1.641 -1.351; C -1.868 -1.053 -0.884; C -3.148 -1.196 -1.012; F -3.895 -0.597 -1.917; F -3.907 -1.964 -0.257", "run_times": ["ωB97X-D3(BJ) relaxations of a neutral species, with its vibrations, and its single points in four functionals and with spin–orbit coupling, and its ions at that structure, its Hartree–Fock orbitals and its dipole in small fields, in PySCF (7 atoms): 411 s on 4 vCPUs (AMD EPYC).", "a repeat of a neutral's Hartree–Fock orbitals, in PySCF (7 atoms): 6 s on 16 vCPUs (AMD EPYC).", "ωB97X-D3(BJ) single points of a neutral and its cation, with the neutral's Hartree–Fock orbitals and G0W0 levels, in PySCF (7 atoms): 35 s on 4 vCPUs (AMD EPYC)."]}